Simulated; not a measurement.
{"formula": "MgHg2S3", "space_group": "Imm2", "property": "point defect", "of": {"defect": "Hg vacancy"}, "method": {"name": "r²SCAN+rVV10 supercell at one k-point, searched from several starting structures in PBEsol, corrected for its size, and set against HSE06's band edges", "program": "VASP 6.6.1, with our DFT code for the band edges and the permittivity, and pydefect 0.10.1 for the correction"}, "notes": ["Charges from +4 to −2 were calculated, in a supercell of 48 atoms whose images lie 10.1 Å apart. There, at one mean-value k-point, away from Γ, VASP relaxed 40 defect structures with PBEsol, and then, with r²SCAN+rVV10, the best at each charge that the defect held. A relaxation stops, often at its first step in the second functional, once it is predicted to gain under 4 meV more in the first or 8 meV in the second, and that gain is counted. One that runs out of steps may have up to 50 meV left. The size correction (after Kumagai and Oba) uses a static permittivity of 13.0 to 15.6 by axis.", "The remaining notes are on the crystal's structure and ground state.", "Without spin–orbit coupling, a narrow gap in r²SCAN+rVV10 of a compound of Sb, Te, Hg or Tl can be too wide as well as too narrow."], "caution": "Some of these results are doubtful; see the notes after them.", "values": {"host_band_gap_eV": 1.54, "stable_charges": [4, 2, 0, -2], "further_charges_may_be_stable": true, "transition_levels": [{"charges": "+4/+2", "above_valence_band_eV": 0.2, "below_conduction_band_eV": 1.34}, {"charges": "+2/0", "above_valence_band_eV": 0.53, "below_conduction_band_eV": 1.01}, {"charges": "0/-2", "above_valence_band_eV": 0.76, "below_conduction_band_eV": 0.77}], "formation_energy_with_fermi_level_at_valence_band_top_eV": {"+4": 0.56, "+3": 0.9, "+2": 0.95, "+1": 1.67, "0": 2.02, "-2": 3.54}, "formation_energy_with_fermi_level_in_mid_gap_eV": 2.01, "growth_for_these_energies": {"favours_the_defect": "most", "chemical_potentials_from_elements_at_0_K_eV": {"Hg": -0.47}, "in_equilibrium_with": ["the phases into which the crystal would decompose, in its place", "solid HgS from the Materials Project", "solid MgS from the Materials Project", "solid MgS₂ (structure by analogy)"]}, "opposite_growth": {"chemical_potentials_from_elements_at_0_K_eV": {"Hg": 0.0}, "in_equilibrium_with": ["the phases into which the crystal would decompose, in its place", "elemental Hg"], "adds_to_formation_energy_eV": 0.47}}, "structure": {"cell": {"a": 4.125, "b": 12.313, "c": 5.781}, "sites": [["Mg", "2a", 0, 0, 0], ["Hg", "4d", 0, 0.3348, 0.0057], ["S", "2b", 0, 0.5, 0.2739], ["S", "4d", 0, 0.161, 0.2455]], "relaxed_in": "r²SCAN+rVV10", "starting_structure": "a calculated one from the Alexandria database"}, "ground_state": {"method": "r²SCAN+rVV10", "program": "our DFT code", "energy_above_hull_meV_per_atom": 54, "magnetic_order": "none"}, "notes_on_the_results": {"notes": ["Aligned by the mean electrostatic potential, HSE06's valence-band top lies 0.36 eV below r²SCAN+rVV10's, and its conduction-band bottom 0.25 eV above r²SCAN+rVV10's, whose gap is 0.93 eV with the supercell's settings. These values leave out spin–orbit coupling, which narrows the ground state's gap by 0.02 eV. Unless it is said below, a deep level stays put while those edges move, so its depth changes by that edge's shift.", "The level (+4/+2) takes more than one electron at once (negative U), and there the charge +3 lies 0.14 eV higher. The level (+2/0) takes more than one electron at once (negative U), and there the charge +1 lies 0.19 eV higher. The level (0/−2) takes more than one electron at once (negative U), and there the charge −1 lies 0.14 eV higher with its hole self-trapped (and its self-interaction taken out).", "At a charge of −2, its 4 nearest S (at first 2.55 Å away) move about 0.2 Å inwards. At a charge of 0, one S atom nearby moves 1.0 Å towards the site, and then has 1 S at 2.10 Å and 1 Mg at 2.53 Å, while one other S atom moves 1.0 Å towards the site. At a charge of +2, one S atom nearby moves 2.4 Å, into the empty site, and then has 2 S at 2.08 to 2.11 Å. At a charge of +4, one S atom nearby moves 2.3 Å, into the empty site, and then has 2 S at 1.98 to 2.12 Å, while one other S atom moves 2.2 Å towards the site, and 4 atoms have between them formed 3 S–S bonds of 1.98 to 2.13 Å.", "These energies put the crystal 54 meV per atom above its competing phases of other formulas, so it is taken as level with them, which narrows the chemical potentials' range or fixes them.", "At a charge of +2 the defect can capture an electron from the conduction-band bottom, which frees 0.82 eV. Its luminescence isn't settled, since with the atoms held the charge of +1 didn't stay on the defect, so these numbers are only for information. The atoms then rearrange, by 22.3 amu^½ Å in mass-weighted distance, and give 1.22 eV to phonons, which is more than that, so it gives off no light. Of that relaxation, 0.12 eV is the correction for the cell's size, mostly for the ions' polarisation beyond it. The motion and its forces are only those within the cell. An atom moves by 1.5 Å or more, so that distance is too long if a like site lies nearer. By the forces that set off that motion, the phonons' mean energy is 5 meV, and so the Huang–Rhys factor is 263. The two states' parabolas cross 0.03 eV up, which is the classical barrier to capture without light. Any error in HSE06's gap passes into these energies. This capture is at the level (+2/+1), 0.72 eV above the valence-band top and 0.82 eV below the conduction-band bottom. That isn't among the levels above, since the state at a charge of +1 misses being stable by 0.19 eV where it comes nearest. In that state, with one unpaired electron and 87% of the atoms' spin on two S, one S atom nearby moves 1.1 Å, and then has 1 S at 1.98 Å, while one other S atom moves 1.1 Å.", "At a charge of 0 or above, the vacancy's holes can bond the anions around it in many ways. So further starting structures brought those anions together, or moved one towards the empty site. The most promising new structures, if any, were also relaxed in r²SCAN+rVV10, and count where it finds them clearly lower. A still lower one isn't ruled out. That near the valence-band top, and at so high a charge, (+4/+2) may not lie in the gap at all, given the error of the correction for the cell's size.", "With the Fermi level at the valence-band top, Mg on Hg's site and a distant vacancy of Mg together cost 1.3 eV less, so there this vacancy may turn into such a pair.", "With the Fermi level at the valence-band top, the formation energy is 2.92 eV at a charge of −1. By these runs that charge is never stable.", "No growth is in equilibrium with so unstable a crystal. Its own atoms' chemical potentials are on average 0.05 eV higher than those that are used, and one element's may be many times that, which would shift the formation energies, but not the levels.", "The level (+4/+2) lies inside r²SCAN's own valence band, and would leave the gap if it moved with that edge to HSE06's. Only the nearest neighbours are listed, so longer bonds may be left out.", "Another form of this crystal is 1 meV per atom lower, so this one may be unstable to a distortion that this supercell can't hold."], "on_the_method": {"known_error": "This sort of defect wasn't checked systematically, but donors' levels deeper than 0.1 eV were 0.4 eV from measured ones on average, and anion vacancies' 0.6 eV; formation energies were 0.5 eV off for Schottky and Frenkel pairs, nearly all in halides, and a like calculation of neutral oxygen vacancies was 0.8 eV off."}}, "run_times": {"this_property": ["Our DFT code, r²SCAN single point, 2 runs (6 atoms): 4 s (64 k-points) and 12 s (243 k-points) on 4 vCPUs (Intel Xeon 6975P-C).", "Our DFT code, r²SCAN single point with band energies (6 atoms, 144 k-points, bands at 162 k-points): 7 s on 16 vCPUs (AMD EPYC).", "Our DFT code, r²SCAN single point with band energies (6 atoms, 144 k-points, bands at 4 k-points): 7 s on 4 vCPUs (Intel Xeon Platinum 8488C).", "Our DFT code, HSE06 single point (6 atoms, 135 k-points): 48 s on 16 vCPUs (AMD EPYC).", "Our DFT code, r²SCAN single point with band energies (6 atoms, 135 k-points, bands at 4 k-points): 10 s on 4 vCPUs (AMD EPYC).", "Our DFT code, r²SCAN DFPT Γ-point phonons, permittivity and Born charges with their ground state (6 atoms, 144 k-points, 972-point k-mesh for the density and further k-points of its own for the field's response): 58 s on 16 vCPUs (AMD EPYC).", "pydefect, finite-size charge corrections, 46 runs: 2 to 5 s each on 4 vCPUs, summing to 1.8 min.", "Its runs, timed or not, include those on the perfect crystal, and any on an element, but not those behind its hull of competing phases."]}}